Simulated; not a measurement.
{"formula": "K2Rh3S4", "space_group": "Fmmm", "property": "relaxed structure and formation energy", "method": {"name": "r²SCAN", "program": "dft", "known_error": "On compounds other than oxides and halides in our tests, it missed measured formation enthalpies by 0.06 eV per atom and volumes by 1.6% on average. Its competing phases and elements may have used any of our builds. Put on one zero, their energies agreed within 0.13 meV per atom in nine of ten, but about one magnetic run in fifty ended in another state."}, "notes": ["A learned potential took the relaxation's first steps, and DFT finished it. No distortion of lower symmetry was looked for, except any that an order of spins or orbitals brings, so the crystal may be unstable against one.", "The hull is built from a list of measured and predicted phases of these elements, in the same method. Most of those were relaxed by a learned potential and then loosely by DFT, which in a few left the potential's cell as it was.", "In our tests the cohesive energies of 22 transition metals missed by 0.4 eV per atom on average, and a compound carries its elements' errors in proportion.", "A label such as Rh1 counts that element's sites, in the structure's order.", "The formation energy is relative to bcc K, fcc Rh and orthorhombic S₈.", "Our list of phases has no other structure of this formula, so none was compared.", "Its gap is called direct or indirect in the zone of the magnetic cell, which is twice as large as the crystal's primitive cell and folds its bands.", "The calculation leaves out spin–orbit coupling, which is strong on Rh, and can change or remove the moments, and with them the order and any gap.", "r²SCAN can choose the wrong magnetic order, or give one to a crystal that really has none."], "caution": "Some of these results are doubtful; see the notes after them.", "structure": {"cell": {"a": 5.949, "b": 10.24, "c": 13.308}, "sites": [["K", "8i", 0, 0, 0.3456], ["Rh", "4a", 0, 0, 0], ["Rh", "8e", 0.25, 0.25, 0], ["S", "16m", 0, 0.1663, 0.1189]], "relaxed_in": "r²SCAN", "before_relaxation": {"source": "a calculated one from the Alexandria database", "space_group": "Fmmm", "cell": {"a": 5.987, "b": 10.092, "c": 13.445}, "sites": [["K", "8i", 0, 0, 0.3458], ["Rh", "4a", 0, 0, 0], ["Rh", "8e", 0.25, 0.25, 0], ["S", "16m", 0, 0.168, 0.1198]]}}, "values": {"formation_energy_eV_per_atom": -0.824, "energy_above_hull_meV_per_atom": 17, "cohesive_energy_eV_per_atom": 4.14, "band_gap_eV": 0.2, "gap_is_direct": false, "least_direct_gap_eV": 0.57, "density_g_per_cm3": 4.22, "volume_Å3_per_atom": 22.52, "magnetic_order": "antiferromagnetic", "kind_of_order_is_decided_in_this_method": true, "net_moment_μB_per_formula_unit": 0.0, "dimensions_of_bonding": 3, "is_polar": false, "nearest_neighbours_Å": {"Rh–S": 2.32, "K–S": 3.45}, "neighbours": {"K": "8 S (2 at 3.45 and 6 at 3.46 Å)", "Rh1": "4 S at 2.32 Å and 4 Rh at 2.96 Å [RhS₄ square, angles 86 to 94°]", "Rh2": "4 S at 2.33 Å and 4 Rh (2 at 2.96 and 2 at 2.97 Å) [RhS₄ square, angles 85 to 95°]", "S": "3 Rh (1 at 2.32 and 2 at 2.33 Å) and 4 K (1 at 3.45 and 3 at 3.46 Å)"}, "shortest_distances_of_other_pairs_Å": {"K–Rh": 3.6, "K–K": 3.91}, "lowest_mixture_of_other_formulas": [{"formula": "KRhS2", "space_group": "R-3m", "share_of_atoms": 0.889, "formation_energy_eV_per_atom": -0.945, "structure_is_from": "Alexandria"}, {"formula": "Rh", "share_of_atoms": 0.111}], "energy_above_that_mixture_meV_per_atom": 17}, "notes_on_the_results": {"notes": ["Through its 4 S, each Rh shares edges with 4 Rh. That count leaves out K.", "The relaxed crystal is itself among the listed phases, one from Alexandria.", "Calculated moments can open a gap as narrow as this crystal's in one that is really a metal, as r²SCAN's do in TaSe₂, though a real gap may also be wider."]}, "run_times": {"relaxation_and_ground_state": ["The learned potential PET-MAD, first guess at the structure, which DFT may not use (9 atoms): 12 s on 4 vCPUs (AMD EPYC).", "r²SCAN single point, 17 runs: from 8 s (9 atoms, 63 k-points, light settings) to 39 s (9 atoms, 256 k-points, spin-polarised) on 4 vCPUs, summing to 5.1 min.", "r²SCAN single point, 3 runs (spin-polarised): from 10 s (18 atoms, 120 k-points) to 20 s (36 atoms, 24 k-points, light settings) on 16 vCPUs (AMD EPYC), summing to 43 s.", "r²SCAN relaxation (9 atoms, 192 k-points, spin-polarised, 6 steps): 18 s on 16 vCPUs (Intel Xeon).", "r²SCAN single point, 3 runs (spin-polarised, light settings): from 23 s (9 atoms, 63 k-points) to 38 s (18 atoms, 30 k-points) on 4 vCPUs (AMD EPYC), summing to 89 s.", "r²SCAN single point with band energies, 2 runs (18 atoms, 120 k-points, spin-polarised): 15 s (bands at 21 k-points) and 37 s (bands at 77 k-points) on 16 vCPUs (AMD EPYC).", "Together these used 57 vCPU-minutes."]}}